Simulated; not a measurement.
{"formula": "Cs2Ga2TeS3", "space_group": "Cm", "property": "spin–orbit splittings at the band edges", "method": {"name": "r²SCAN with spin–orbit coupling", "program": "dft", "known_error": "In our tests on 11 semiconductors with no atom heavier than tellurium, r²SCAN's split-off energies were typically 5% under the measured ones (in Carrier and Wei, arXiv:cond-mat/0403409), while its gaps are usually too narrow, and its spin splittings have had only one test against measurement (Sakano et al., arXiv:1205.3005)."}, "notes": ["The bands, and so the gap, were made self-consistent with spin–orbit coupling, with no atom moved.", "Coordinates of k are in the reciprocal axes of the conventional cell.", "The remaining notes are on the crystal's structure and ground state.", "The gap in r²SCAN+rVV10 is typically 20 to 30% too narrow, by our tests.", "With spin–orbit coupling a gap in r²SCAN+rVV10 is usually too narrow, so it needn't be nearer the real one than the gap without."], "structure": {"cell": {"a": 8.707, "b": 11.965, "c": 6.106, "beta": 124.24}, "sites": [["Cs", "4b", 0, 0.1956, 0], ["Ga", "2a", 0.4966, 0, 0.7075], ["Ga", "2a", 0.5035, 0, 0.2259], ["Te", "2a", 0.208, 0, 0.7352], ["S", "2a", 0.7298, 0, 0.1444], ["S", "4b", 0.0115, 0.3543, 0.4779]], "relaxed_in": "r²SCAN+rVV10", "starting_structure": "a calculated one from the Open Quantum Materials Database"}, "values": {"r²SCAN_gap_without_the_coupling_eV": 2.82, "r²SCAN_gap_with_the_coupling_eV": 2.68, "valence_top_at": "Γ", "conduction_bottom_at": "near k = (0.23, 0.98, −0.37)", "valence_spin_splitting_meV": 0, "valence_spin_splitting_coefficient_α_eV_Å": "under 0.05", "conduction_spin_splitting_meV": 20}, "ground_state": {"method": "r²SCAN+rVV10", "program": "dft", "energy_above_hull_meV_per_atom": 37, "magnetic_order": "none"}, "notes_on_the_results": {"notes": ["Without the coupling, neither edge is a threefold level that lies clear of the other bands, so no split-off energy is given.", "Spins at the valence edge: the band's two branches lie within 1 meV of each other. Near Γ they have no splitting that is linear in k, or one with a coefficient under 0.05 eV Å. The fit gives about 0.025, which is too small to be resolved here.", "Spins at the conduction edge: the band's two branches lie 20 meV apart, with their spins along [0 1 0]. The edge is a valley away from the k-points at which time reversal makes them meet, so it has no linear coefficient. Of such points the band comes nearest to the edge at the zone-boundary point k = (0.5, 0.5, −0.5), 243 meV higher, near which its branches part by 2αk, with α of 0.14 eV Å roughly along [3 1 1], 0.05 roughly along [1 −1 3], and next to nothing at right angles to both.", "The remaining notes are on the crystal's structure and ground state.", "The crystal's relaxation began in space group P1 with 8 atoms in the primitive cell, and ended within 0.03 Å of the higher symmetry of space group Cm."]}, "run_times": {"this_property": ["r²SCAN single point, 2 runs (8 atoms): 14 s (36 k-points) and 25 s (150 k-points) on 4 vCPUs (Intel Xeon).", "r²SCAN single point with band energies (8 atoms, 36 k-points, bands at 161 k-points): 7 s on 16 vCPUs (AMD EPYC).", "r²SCAN single point with band energies, 2 runs (8 atoms, 36 k-points): 9 s (bands at 15 k-points) and 15 s (bands at 66 k-points) on 4 vCPUs (AMD EPYC).", "r²SCAN+SOC single point with band energies (8 atoms, 36 k-points, with a search for the band edges over many further k-points): 30 s on 16 vCPUs (AMD EPYC).", "Together these used 14 vCPU-minutes."]}}